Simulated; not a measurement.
{"formula": "CaAgAuSn", "space_group": "F-43m", "property": "Mössbauer parameters", "of": {"nucleus": "197Au"}, "method": {"name": "r²SCAN", "program": "dft", "known_error": "In our tests on ten salts, and no alloy, its splittings missed the measured ones by 0.4 mm/s on average, and by as much where they were small."}, "notes": ["The parameters are for atoms at rest. They are calculated with harder PAW data than usual. Velocities are for the γ ray of 77.3 keV.", "The line was fitted to shifts from −1.47 to +2.45 mm/s, so one outside that range may be further off.", "The values leave out spin–orbit coupling."], "structure": {"cell": {"a": 7.001}, "sites": [["Ca", "4a", 0, 0, 0], ["Ag", "4c", 0.25, 0.25, 0.25], ["Au", "4d", 0.75, 0.75, 0.75], ["Sn", "4b", 0.5, 0.5, 0.5]], "relaxed_in": "r²SCAN", "starting_structure": "a calculated one from the Open Quantum Materials Database"}, "values": {"sites": {"Au": {"isomer_shift_mm_per_s": null, "quadrupole_splitting_mm_per_s": 0}}}, "ground_state": {"method": "r²SCAN", "program": "dft", "energy_above_hull_meV_per_atom": 137, "magnetic_order": "none"}, "notes_on_the_results": {"notes": ["At Au the isomer shift comes out as +3.94 mm/s.", "By Löwdin's projections, Au's d orbitals hold 9.69 electrons. These counts move charge from anions to cations, so they compare only between sites with like neighbours, and to about 0.03 electron.", "The isomer shift is against a source in Pt, from the density at the nucleus by a straight line that is fitted to the measured shifts of 12 sites. It misses those by nearly a fifth of their range, so the shift isn't given as a value."]}, "run_times": {"this_property": ["r²SCAN single point with electric field gradients, 2 runs (4 atoms, 800 eV cutoff): 41 s (17×17×17 k-mesh) and 1.8 min (23×23×23 k-mesh) on 4 vCPUs (Intel Xeon).", "r²SCAN single point (4 atoms, 14×14×14 k-mesh): 16 s on 4 vCPUs (Intel Xeon).", "Together these used 11 vCPU-minutes."]}}